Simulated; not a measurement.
{"formula": "LiCaN", "space_group": "Pnma", "property": "Seebeck coefficient against doping and temperature", "of": {"carriers": "holes"}, "method": {"name": "Boltzmann equation at a constant relaxation time, on HSE06's bands with spin–orbit coupling", "program": "The DFT code and BoltzTraP2 26.3.1", "known_error": "In our only tests with gaps over 1 eV in r²SCAN, on three oxides and TiCoSb, whose gaps reach 2.2 eV, it fell short of all 14 measured coefficients, typically by a third. Our tests had bands that were fitted to HSE06's levels at fewer k-points. Our checks add no k-points between the lines that a note describes, so a value can occasionally be off by several times what they show, above all where many bands cross near an edge, as in a supercell."}, "notes": ["Each mass is that of one parabolic band with as many holes and the same conductivity or Seebeck coefficient.", "The values without an axis are for grains of all orientations side by side.", "While one sign of carrier conducts, the coefficient depends on how the relaxation time changes with energy, and not on its length. The second set of values has scattering in proportion to the density of states, which in doped crystals missed measurements by more, nearly always falling short, and sometimes had the wrong sign.", "Doping only moves the Fermi level in the static crystal's bands, which is crude at 10²¹ per cm³. Phonon drag and polarons are left out, and whether the crystal can be so doped or so heated isn't calculated.", "The remaining notes are on the crystal's structure and ground state.", "The gap in r²SCAN is typically 20 to 30% too narrow, by our tests."], "caution": "Some of these results are doubtful; see the notes after them.", "structure": {"cell": {"a": 8.453, "b": 3.643, "c": 5.507}, "sites": [["Li", "4c", 0.047, 0.25, 0.074], ["Ca", "4c", 0.156, 0.25, 0.5255], ["N", "4c", 0.4075, 0.25, 0.7393]], "relaxed_in": "r²SCAN", "starting_structure": "a calculated one from the Materials Project"}, "values": {"net_doping_per_cm3": [1e+18, 1e+19, 1e+20, 1e+21], "seebeck_coefficient_microvolt_per_K": {"300 K": [663, 465, 275, 138], "600 K": [806, 608, 412, 230], "900 K": [866, 668, 470, 276]}, "seebeck_coefficient_with_scattering_by_density_of_states_microvolt_per_K": {"300 K": [584, 386, 193, 27], "600 K": [695, 497, 300, 118], "900 K": [770, 571, 374, 184]}, "seebeck_coefficient_by_axis_microvolt_per_K": {"a": {"300 K": [682, 485, 298, 181], "600 K": [845, 647, 450, 264], "900 K": [888, 690, 492, 295]}, "b": {"300 K": [653, 456, 263, 114], "600 K": [780, 581, 385, 203], "900 K": [844, 646, 448, 256]}, "c": {"300 K": [693, 496, 309, null], "600 K": [847, 649, 452, 264], "900 K": [895, 697, 499, 302]}}, "conductivity_over_relaxation_time_1e18_per_ohm_m_s": {"300 K": [0.012, 0.12, 1.1, 9.4], "600 K": [0.0078, 0.078, 0.77, 7.0], "900 K": [0.0058, 0.058, 0.57, 5.4]}, "conductivity_over_relaxation_time_by_axis_1e18_per_ohm_m_s": {"a": {"300 K": [0.0068, 0.068, 0.67, 6.4], "600 K": [0.0061, 0.061, 0.61, 6.0], "900 K": [0.0052, 0.052, 0.52, 5.1]}, "b": {"300 K": [0.025, 0.25, 2.4, 18], "600 K": [0.014, 0.14, 1.4, 12], "900 K": [0.0091, 0.091, 0.91, 8.4]}, "c": {"300 K": [0.0037, 0.036, 0.36, null], "600 K": [0.0034, 0.034, 0.34, 3.4], "900 K": [0.003, 0.03, 0.3, 2.9]}}, "fermi_level_below_the_valence_band_top_eV": {"300 K": [-0.13, -0.07, -0.01, 0.08], "600 K": [-0.34, -0.22, -0.1, 0.03], "900 K": [-0.59, -0.41, -0.23, -0.05]}, "conductivity_mass_in_electron_masses": {"300 K": [2.4, 2.4, 2.5, 3.0], "600 K": [3.6, 3.6, 3.6, 4.0], "900 K": [4.9, 4.9, 4.9, 5.2]}, "seebeck_mass_in_electron_masses": {"300 K": [3.7, 3.7, 3.9, 5.5], "600 K": [5.6, 5.7, 5.7, 6.2], "900 K": [6.0, 6.0, 6.0, 6.0]}, "highest_power_factor_over_relaxation_time_1e10_W_per_m_K2_s": {"300 K": 18, "600 K": 37, "900 K": 42}, "doping_at_that_power_factor_per_cm3": {"300 K": 1e+21, "600 K": 1e+21, "900 K": 1e+21}, "seebeck_coefficient_at_that_power_factor_microvolt_per_K": {"300 K": 138, "600 K": 230, "900 K": 276}, "gap_of_these_bands_eV": 2.4}, "ground_state": {"method": "r²SCAN", "program": "dft", "energy_above_hull_meV_per_atom": 0, "magnetic_order": "none"}, "notes_on_the_results": {"notes": ["HSE06's levels were calculated at every k-point. A rough fit to them, from r²SCAN's bands, served only to choose the first of those k-points.", "The bands have a gap of 2.40 eV, against a gap of 1.91 eV in r²SCAN with spin–orbit coupling.", "Within 0.3 eV of their top, the valence bands have maxima at Γ (one valley), at a point near k = (0, 0, 0.39) (2 valleys, 0.11 eV lower), at a point near k = (0, 0.4, 0.25) (2 valleys, 0.13 eV lower) and at the zone-boundary point k = (0, 0, 0.5) (one valley, shared by 2 bands, 0.14 eV lower). Here k is in the reciprocal axes of the conventional cell. Valleys with a barrier of under 15 meV between them count as one. Where two bands cross, the interpolation can make the crossing look like a valley.", "The sums count the calculated bands' states within 1.2 eV of the band edges, with BoltzTraP2's limit on the Fermi function's argument (fd._FD_XMAX) set to 60. For the second set, our script finds the mean squared velocity at each energy in bins of 0.005 meV, on up to eight randomly shifted k-meshes.", "BoltzTraP2 interpolated the bands from 463 k-points that symmetry leaves distinct, and misses further points near the edges by about 1 meV. The crystal's lattice planes lie up to 8.5 Å apart, so each k-point near a band edge was put on a line of 12 across the zone, at right angles to those planes. As a check, the sums were repeated with lines of half as many, and with a Fourier series that is smoother from one line to the next, each time with other random shifts. That changes the given tables of Seebeck coefficients and conductivities by 5% or less, with a coefficient's size taken as at least 86 μV/K and at most 500. Any that it changes by over 5%, or doesn't give, is null, as is an axis's coefficient wherever its conductivity is. So is any mass or power factor that rests on one, or itself changes by over 10%, or whose best doping isn't settled.", "The highest power factor is sought among the dopings of 10¹⁷ to 10²¹ per cm³ that give the coefficient the carriers' own sign, and leave the Fermi level within 0.5 eV of the gap. At 300, 600 and 900 K it is still rising at one of those limits."]}, "run_times": {"this_property": ["r²SCAN+SOC single point with band energies, 4 runs (12 atoms, 48 k-points): from 8 s (bands at 14 k-points) to 17 s (bands at 94 k-points) on 16 vCPUs (Intel Xeon), summing to 50 s.", "Gaussian-process model of a hybrid's correction to the bands, 4 runs: 1 to 3 s each on 4 vCPUs (AMD EPYC), summing to 8 s.", "HSE06+SOC single point with band energies, 3 runs (12 atoms, 32 k-points, light settings): from 70 s (bands at 19 k-points) to 2.0 min (bands at 24 k-points) on 16 vCPUs (Intel Xeon), summing to 5.0 min.", "HSE06+SOC single point with band energies, 3 runs (12 atoms, 32 k-points, light settings): from 9.8 min to 18 min (both of those: bands at 163 k-points) on 16 vCPUs (Intel Xeon), summing to 43 min.", "BoltzTraP2, band interpolation and Boltzmann transport, 3 runs (12 atoms, 14 bands): from 28 s (463 irreducible k-points) to 42 s (292 irreducible k-points) on 4 vCPUs (AMD EPYC), summing to 1.7 min.", "BoltzTraP2, band interpolation and search for valleys (12 atoms, 14 bands, 137 irreducible k-points): 4 s on 4 vCPUs (AMD EPYC).", "Together these used 13 vCPU-hours."]}}